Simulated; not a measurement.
{"material": "amorphous SiO₂/largely crystalline HfO₂ with an oxide layer of 50% Mg and 50% W", "family": "dipole layers between amorphous silica and largely crystalline hafnia", "design": {"dopant": "Mg", "codopant": "W", "share": 50}, "added_cations_1e14_per_cm2": {"Mg": 3.63, "W": 3.63}, "method": "Learned potentials made this structure. NEP89 quenched the two films, and PET-MAD relaxed them, and then, with every mass set to 25 u, melted the middle of the stack at 5000 K, held it at 3200 K for 4.5 ps, cooled it to 1400 K in 9 ps and then to 100 K, and relaxed it. r²SCAN at 500 eV (PAW, Γ point, dipole correction) then relaxed it for up to 12 steps, towards 0.12 eV/Å. Atoms tagged 0 stayed where the potentials put them, and those tagged 2 moved as one body. The undoped stacks' and crystalline oxides' values were calculated beforehand in the DFT code, with the same PAW files. A threshold shift is the vacuum step of a blank, which is the same stack with a layer of HfO₂, less this stack's.", "check_against_measurements": "This method missed its check: for six elements, differences between mean shifts were 0.32 V off, where 0.25 was allowed and predicting no change gives 0.44. That supports a large change's direction, and not its size. The other quantities are unchecked. No measured shift was compared for W.", "limits": "There is no silicon channel, gate metal or fixed charge, and the layer was put at the interface by hand. The potentials have no explicit long-range electrostatics. PET-MAD's energies favour large dipoles more than r²SCAN's do, so it probably exaggerates differences between layers. The slab's free faces can set its gap. The melt's height is fixed by an assumed volume for each oxide, which the added thickness mostly repeats.", "note": "This is one small glass. Its step scatters from glass to glass by 0.6 to 1.2 V, depending on the layer, so only the mean of many is a prediction. A state's shares are as the DFT code divides it among the atoms, and another division would give other shares.", "zero_of_the_shifts": "The blank only adds HfO₂ to HfO₂, which should shift nothing, yet its vacuum step lies 0.26 ± 0.05 V from that of the stack with no layer, for an unknown cause. So the zero of these shifts is unsure by about that much, and those from the blank were mostly more negative than the measured ones. This layer's mean shift is negative from the blank and positive from the stack with no layer, so the calculation doesn't show which way it moves a threshold.", "threshold_shift_of_all_cells_V": {"mean": -0.218, "standard_error": 0.084, "cells": 128, "mean_from_the_stack_with_no_layer": 0.047}, "r2SCAN": {"vacuum_step_hafnia_less_silica_eV": -0.951, "slab_gap_eV": 3.136, "highest_filled_state_shares": {"O": 0.96, "Si": 0.0, "Hf": 0.04, "W": 0.0, "Mg": 0.0}, "lowest_empty_state_shares": {"O": 0.38, "Si": 0.0, "Hf": 0.07, "W": 0.54, "Mg": 0.0}, "threshold_shift_V": -0.432, "largest_force_left_eV_per_angstrom": 0.085, "dopants": {"Mg": {"effective_coordination_number": 3.79, "oxygen_bond_angstrom": 1.976, "share_of_its_oxygens_on_Si": 0.31, "share_of_its_oxygens_on_Hf": 0.56}, "W": {"effective_coordination_number": 4.31, "oxygen_bond_angstrom": 1.816, "share_of_its_oxygens_on_Si": 0.11, "share_of_its_oxygens_on_Hf": 0.74}}, "Si_O_Si_bridges": 45, "oxygens_on_one_Si": 6, "O_O_bonds": 0}, "structure_from_the_learned_potentials": {"cell_angstrom": [10.5, 10.5, 29.0], "elements": "O O O O O O O O Si O Si O O O Si O Si O O Si O Si O O Si Si Si O O O Si O O O Si O Si O O O Si O O O O O O O O Si Si Si Si O Si O O O O Si O O Si O Si O Si O O O Si Si Hf O O Hf Hf O O O O Hf O O O O O Hf O Hf O O O O Hf O O Hf O Hf O Hf O O O O O O Hf O O O O Hf Hf Hf O Hf O O Hf O O O Hf O Hf O O O Hf Hf O O Hf O Hf O O O Hf O Hf O O W O O O Mg W Mg O O O Mg O O O W O O Mg O O O W O", "tags": "001010101101101100101000000111100101010101101000101000101111001110101011212122221212212111121121211212122211222212112122112122122122112111121211111111111111111111111111", "positions_angstrom": [[5.346, 7.885, 5.35], [6.791, 5.822, 5.751], [6.535, 7.94, 9.513], [0.037, 2.566, 6.566], [8.25, 7.497, 11.261], [3.437, 4.273, 7.985], [9.061, 5.13, 12.589], [1.665, 0.792, 5.598], [3.03, 9.421, 10.439], [7.886, 2.056, 10.084], [1.586, 2.216, 6.36], [7.319, 5.351, 9.756], [1.833, 10.174, 9.656], [2.336, 8.826, 7.096], [8.214, 0.738, 9.271], [1.702, 3.263, 9.812], [7.77, 0.373, 6.198], [4.191, 5.452, 5.726], [5.779, 6.535, 11.537], [1.474, 7.513, 7.573], [5.316, 1.887, 12.196], [8.383, 5.905, 6.02], [7.542, 0.557, 7.794], [5.347, 9.317, 7.546], [9.937, 8.491, 5.81], [5.214, 8.133, 8.661], [2.143, 9.734, 5.735], [0.491, 3.728, 12.0], [7.815, 10.094, 10.458], [3.924, 8.455, 9.534], [0.324, 0.014, 10.144], [5.153, 6.782, 7.746], [8.458, 3.424, 7.885], [2.71, 2.156, 11.973], [2.932, 2.97, 8.8], [4.005, 10.497, 11.108], [5.375, 6.476, 6.148], [8.582, 9.614, 12.93], [8.534, 5.994, 7.645], [2.332, 8.358, 11.495], [9.028, 3.075, 6.387], [4.891, 3.369, 14.523], [9.745, 4.789, 9.859], [8.937, 9.77, 5.899], [0.658, 6.321, 11.478], [9.098, 7.178, 5.273], [3.725, 9.862, 5.294], [1.899, 6.135, 6.793], [9.822, 0.447, 8.962], [8.52, 4.809, 8.755], [4.336, 5.941, 12.001], [2.922, 4.879, 6.554], [5.168, 9.394, 5.918], [10.449, 7.977, 7.264], [8.677, 9.061, 11.407], [0.84, 8.941, 5.031], [3.811, 6.677, 13.28], [0.421, 1.262, 11.183], [10.226, 9.221, 10.916], [1.328, 2.598, 11.245], [6.382, 10.398, 5.485], [2.355, 1.893, 7.746], [1.929, 6.927, 10.699], [4.098, 2.284, 9.731], [5.431, 3.367, 13.034], [8.192, 1.866, 5.69], [4.037, 1.611, 11.215], [2.261, 3.598, 5.762], [1.55, 7.236, 9.162], [8.988, 4.465, 5.535], [10.195, 5.026, 11.405], [6.991, 6.753, 10.519], [3.917, 2.292, 23.544], [7.304, 0.183, 15.489], [2.628, 4.045, 23.914], [5.984, 9.386, 19.489], [1.252, 4.044, 22.444], [0.13, 9.294, 22.148], [7.91, 5.787, 21.954], [7.904, 9.289, 21.953], [6.24, 3.954, 20.25], [3.914, 9.292, 23.545], [6.091, 0.114, 17.798], [5.383, 5.793, 22.146], [5.068, 7.542, 23.965], [1.967, 7.732, 15.486], [2.656, 9.292, 21.962], [8.123, 0.221, 17.368], [9.566, 1.412, 16.317], [0.757, 8.899, 16.599], [5.064, 7.182, 17.882], [7.874, 7.541, 23.906], [9.473, 0.344, 20.504], [4.442, 8.565, 15.737], [1.251, 7.545, 22.446], [1.272, 7.628, 20.395], [2.623, 0.542, 23.916], [2.22, 9.268, 19.696], [7.262, 5.528, 18.207], [3.92, 5.792, 23.542], [1.647, 0.591, 20.307], [6.503, 4.044, 22.439], [9.482, 6.956, 19.256], [10.314, 7.545, 23.969], [5.07, 4.043, 23.967], [2.626, 7.545, 23.917], [1.662, 2.198, 15.044], [1.402, 4.075, 20.35], [9.162, 9.292, 23.537], [2.66, 5.796, 21.961], [0.132, 2.295, 22.148], [5.378, 9.294, 22.149], [3.791, 5.32, 19.26], [9.164, 2.293, 23.538], [4.049, 3.448, 16.325], [2.147, 2.435, 19.539], [5.066, 0.544, 23.969], [5.87, 2.276, 19.176], [7.873, 0.545, 23.902], [10.313, 0.543, 23.966], [9.138, 0.11, 14.576], [2.112, 10.373, 16.904], [7.876, 4.046, 23.915], [4.07, 9.34, 19.291], [6.496, 0.544, 22.437], [7.906, 2.301, 21.954], [9.533, 8.949, 20.075], [0.135, 5.795, 22.153], [10.317, 4.042, 23.968], [3.996, 1.91, 19.308], [1.249, 0.544, 22.444], [9.164, 5.791, 23.54], [7.019, 3.504, 12.794], [0.342, 9.338, 18.617], [6.498, 7.544, 22.436], [0.68, 10.147, 14.829], [5.592, 5.771, 19.524], [5.533, 3.323, 17.49], [8.017, 9.246, 18.823], [2.658, 2.29, 21.962], [0.351, 2.912, 16.689], [5.38, 2.294, 22.148], [9.24, 2.181, 20.099], [9.075, 4.276, 20.059], [7.679, 4.423, 15.14], [3.672, 7.26, 16.734], [8.776, 1.922, 13.568], [2.346, 7.762, 17.943], [2.283, 3.11, 17.435], [5.421, 10.328, 15.979], [2.43, 0.598, 15.223], [7.458, 1.751, 11.894], [4.045, 1.276, 15.866], [0.19, 2.275, 18.686], [10.025, 4.722, 17.408], [2.162, 5.845, 20.032], [6.277, 7.521, 20.316], [4.559, 4.341, 12.123], [6.357, 0.598, 20.379], [8.709, 3.832, 13.924], [3.232, 5.996, 10.771], [7.948, 1.914, 18.616], [2.854, 8.206, 13.75], [10.215, 3.824, 14.913], [3.119, 10.191, 13.856], [9.292, 9.258, 16.273], [8.956, 5.376, 18.693], [3.672, 5.53, 16.207]]}, "structure_after_r2SCAN": {"cell_angstrom": [10.5, 10.5, 29.0], "elements": "O O O O O O O O Si O Si O O O Si O Si O O Si O Si O O Si Si Si O O O Si O O O Si O Si O O O Si O O O O O O O O Si Si Si Si O Si O O O O Si O O Si O Si O Si O O O Si Si Hf O O Hf Hf O O O O Hf O O O O O Hf O Hf O O O O Hf O O Hf O Hf O Hf O O O O O O Hf O O O O Hf Hf Hf O Hf O O Hf O O O Hf O Hf O O O Hf Hf O O Hf O Hf O O O Hf O Hf O O W O O O Mg W Mg O O O Mg O O O W O O Mg O O O W O", "tags": "001010101101101100101000000111100101010101101000101000101111001110101011212122221212212111121121211212122211222212112122112122122122112111121211111111111111111111111111", "positions_angstrom": [[5.346, 7.885, 5.35], [6.791, 5.822, 5.751], [6.504, 7.901, 9.537], [0.037, 2.566, 6.566], [8.276, 7.438, 11.195], [3.437, 4.273, 7.985], [9.05, 5.145, 12.572], [1.665, 0.792, 5.598], [3.032, 9.406, 10.425], [7.914, 1.997, 10.1], [1.586, 2.216, 6.36], [7.295, 5.307, 9.736], [1.846, 10.174, 9.643], [2.336, 8.826, 7.096], [8.243, 0.708, 9.247], [1.7, 3.26, 9.81], [7.77, 0.373, 6.198], [4.191, 5.452, 5.726], [5.801, 6.469, 11.561], [1.474, 7.513, 7.573], [5.303, 1.854, 12.178], [8.383, 5.905, 6.02], [7.542, 0.557, 7.794], [5.347, 9.317, 7.546], [9.937, 8.491, 5.81], [5.214, 8.133, 8.661], [2.143, 9.734, 5.735], [0.461, 3.698, 11.986], [7.828, 9.984, 10.298], [3.908, 8.44, 9.508], [0.331, 0.0, 10.115], [5.153, 6.782, 7.746], [8.458, 3.424, 7.885], [2.693, 2.118, 11.951], [2.932, 2.97, 8.8], [4.027, 10.474, 11.074], [5.375, 6.476, 6.148], [8.502, 9.611, 12.789], [8.534, 5.994, 7.645], [2.34, 8.336, 11.475], [9.028, 3.075, 6.387], [4.858, 3.305, 14.478], [9.742, 4.807, 9.857], [8.937, 9.77, 5.899], [0.697, 6.284, 11.484], [9.098, 7.178, 5.273], [3.725, 9.862, 5.294], [1.899, 6.135, 6.793], [9.853, 0.45, 8.922], [8.52, 4.809, 8.755], [4.335, 5.89, 11.963], [2.922, 4.879, 6.554], [5.168, 9.394, 5.918], [10.449, 7.977, 7.264], [8.673, 9.014, 11.298], [0.84, 8.941, 5.031], [3.798, 6.598, 13.248], [0.405, 1.239, 11.165], [10.236, 9.19, 10.859], [1.312, 2.575, 11.23], [6.382, 10.398, 5.485], [2.355, 1.893, 7.746], [1.944, 6.907, 10.68], [4.099, 2.276, 9.72], [5.402, 3.34, 12.996], [8.192, 1.866, 5.69], [4.025, 1.585, 11.194], [2.261, 3.598, 5.762], [1.534, 7.227, 9.157], [8.988, 4.465, 5.535], [10.197, 5.02, 11.405], [6.982, 6.702, 10.512], [3.756, 2.02, 23.373], [7.205, 0.076, 15.315], [2.467, 3.773, 23.743], [5.82, 9.094, 19.24], [1.091, 3.772, 22.273], [-0.031, 9.022, 21.977], [7.748, 5.515, 21.783], [7.743, 9.017, 21.782], [6.061, 3.717, 20.101], [3.753, 9.02, 23.374], [5.956, -0.086, 17.604], [5.222, 5.521, 21.976], [4.907, 7.27, 23.794], [1.88, 7.605, 15.35], [2.495, 9.02, 21.791], [7.986, 0.04, 17.209], [9.441, 1.299, 16.193], [0.655, 8.77, 16.437], [5.022, 7.176, 17.734], [7.713, 7.269, 23.735], [9.312, 0.109, 20.333], [4.315, 8.462, 15.553], [1.09, 7.273, 22.275], [1.139, 7.344, 20.223], [2.462, 0.27, 23.745], [2.072, 9.014, 19.564], [7.132, 5.294, 18.019], [3.759, 5.52, 23.371], [1.474, 0.33, 20.151], [6.342, 3.772, 22.268], [9.298, 6.738, 19.131], [10.154, 7.273, 23.798], [4.909, 3.771, 23.796], [2.465, 7.273, 23.747], [1.55, 2.097, 14.883], [1.274, 3.818, 20.184], [9.002, 9.02, 23.366], [2.499, 5.524, 21.79], [-0.029, 2.022, 21.977], [5.218, 9.022, 21.978], [3.655, 5.235, 19.019], [9.003, 2.021, 23.367], [3.948, 3.327, 16.253], [1.997, 2.162, 19.396], [4.905, 0.271, 23.798], [5.726, 2.007, 19.06], [7.712, 0.273, 23.731], [10.152, 0.271, 23.795], [9.062, 0.052, 14.458], [1.965, 10.28, 16.773], [7.714, 3.774, 23.744], [3.909, 9.216, 19.159], [6.335, 0.272, 22.266], [7.745, 2.029, 21.783], [9.363, 8.725, 19.901], [-0.026, 5.523, 21.982], [10.156, 3.77, 23.797], [3.846, 1.682, 19.116], [1.088, 0.272, 22.273], [9.003, 5.519, 23.369], [6.982, 3.524, 12.741], [0.199, 9.093, 18.458], [6.337, 7.272, 22.265], [0.591, 10.041, 14.687], [5.475, 5.526, 19.321], [5.411, 3.175, 17.426], [7.881, 9.027, 18.623], [2.497, 2.018, 21.791], [0.256, 2.766, 16.572], [5.219, 2.022, 21.978], [9.108, 1.951, 19.956], [8.909, 4.038, 19.915], [7.66, 4.393, 15.11], [3.6, 7.154, 16.602], [8.714, 1.905, 13.51], [2.269, 7.646, 17.787], [2.166, 2.946, 17.317], [5.318, 10.211, 15.766], [2.322, 0.509, 15.095], [7.426, 1.75, 11.889], [3.937, 1.173, 15.754], [0.053, 2.047, 18.538], [9.94, 4.55, 17.304], [2.018, 5.58, 19.87], [6.132, 7.257, 20.144], [4.518, 4.285, 12.065], [6.191, 0.291, 20.196], [8.67, 3.815, 13.873], [3.257, 5.988, 10.717], [7.804, 1.7, 18.489], [2.86, 8.138, 13.701], [10.187, 3.776, 14.826], [3.033, 10.129, 13.724], [9.192, 9.148, 16.112], [8.812, 5.152, 18.561], [3.61, 5.415, 16.117]]}, "run_times": ["melt and quench of 2 cells with the learned potential PET-MAD, 64 runs (168 atoms): 2,163 to 6,279 s each on 4 vCPUs (AMD EPYC, Intel Xeon).", "r²SCAN relaxation, 128 runs (168 atoms): 108 to 1,215 s each on 16 vCPUs (AMD EPYC, Intel Xeon).", "HSE06 single point, 4 runs (168 atoms): 489 to 774 s each on 16 vCPUs (AMD EPYC)."]}